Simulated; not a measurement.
{"formula": "LaRuGe2", "space_group": "P2_1/m", "property": "relaxed structure and formation energy", "method": {"name": "r²SCAN", "program": "dft", "known_error": "On alloys and other crystals with few anions or none in our tests, it missed measured formation enthalpies by 0.05 eV per atom and volumes by 1.5% on average. Its competing phases and elements may have used any of our builds. Put on one zero, their energies agreed within 0.13 meV per atom in nine of ten, but about one magnetic run in fifty ended in another state."}, "notes": ["A learned potential took the relaxation's first steps, and DFT finished it. No distortion of lower symmetry was looked for, except any that an order of spins or orbitals brings, so the crystal may be unstable against one.", "The hull is built from a list of measured and predicted phases of these elements, in the same method. Most of those were relaxed by a learned potential and then loosely by DFT, which in a few left the potential's cell as it was.", "In our tests the cohesive energies of 22 transition metals missed by 0.4 eV per atom on average, and a compound carries its elements' errors in proportion.", "The states at the Fermi level are averaged over about 0.1 eV.", "A label such as Ge1 counts that element's sites, in the structure's order.", "The formation energy is relative to double hcp La, hcp Ru and diamond Ge.", "Our list of phases has no other structure of this formula, so none was compared."], "values": {"formation_energy_eV_per_atom": -0.754, "energy_above_hull_meV_per_atom": 3, "cohesive_energy_eV_per_atom": 5.25, "band_gap_eV": 0.0, "states_at_fermi_level_per_eV_per_atom": 0.37, "unenhanced_sommerfeld_coefficient_mJ_per_K2_per_mol_of_atoms": 0.87, "density_g_per_cm3": 7.74, "volume_Å3_per_atom": 20.67, "magnetic_order": "none", "dimensions_of_bonding": 3, "is_polar": false, "nearest_neighbours_Å": {"Ru–Ge": 2.4, "La–Ge": 3.11}, "neighbours": {"La": "10 Ge at 3.11 to 3.59 Å and 3 Ru (2 at 3.29 and 1 at 3.39 Å)", "Ru": "5 Ge at 2.40 to 2.51 Å, 2 Ru at 3.26 Å and 3 La (2 at 3.29 and 1 at 3.39 Å)", "Ge1": "1 Ru at 2.44 Å, 2 Ge at 2.70 Å and 6 La at 3.27 to 3.48 Å", "Ge2": "4 Ru (1 at 2.40, 2 at 2.48 and 1 at 2.51 Å), 2 Ge at 2.75 Å and 4 La (1 at 3.11, 2 at 3.27 and 1 at 3.59 Å)"}, "lowest_mixture_of_other_formulas": [{"formula": "LaRu2Ge2", "space_group": "I4/mmm", "share_of_atoms": 0.536, "formation_energy_eV_per_atom": -0.738, "structure_is_from": "the Materials Project"}, {"formula": "La3Ge5", "space_group": "Fdd2", "share_of_atoms": 0.286, "formation_energy_eV_per_atom": -0.855, "structure_is_from": "the Materials Project"}, {"formula": "LaRuGe3", "space_group": "I4mm", "share_of_atoms": 0.179, "formation_energy_eV_per_atom": -0.658, "structure_is_from": "the Materials Project"}], "energy_above_that_mixture_meV_per_atom": 3}, "structure": {"cell": {"a": 4.561, "b": 4.374, "c": 8.533, "beta": 103.73}, "sites": [["La", "2e", 0.1101, 0.25, 0.207], ["Ru", "2e", 0.381, 0.25, 0.6123], ["Ge", "2e", 0.4456, 0.25, 0.9048], ["Ge", "2e", 0.8185, 0.25, 0.5017]], "relaxed_in": "r²SCAN", "before_relaxation": {"source": "a calculated one, made by putting other elements into a structure from the Materials Project or the Crystallography Open Database and relaxing it with the learned potential PET-OMat", "space_group": "P2_1/m", "cell": {"a": 4.611, "b": 4.391, "c": 8.543, "beta": 103.3}, "sites": [["La", "2e", 0.1049, 0.25, 0.2058], ["Ru", "2e", 0.379, 0.25, 0.6112], ["Ge", "2e", 0.4434, 0.25, 0.9042], ["Ge", "2e", 0.8202, 0.25, 0.5039]]}}, "notes_on_the_results": {"notes": ["The relaxed crystal is itself among the listed phases, one built by analogy with a form of LaRuSi₂.", "No lower state came from starting with parallel or opposed spins."]}, "run_times": {"relaxation_and_ground_state": ["The learned potential PET-MAD, first guess at the structure, which DFT may not use (8 atoms): 10 s on 4 vCPUs (AMD EPYC).", "r²SCAN single point, 8 runs (8 atoms): from 12 s (192 k-points, light settings) to 38 s (196 k-points, spin-polarised, light settings) on 4 vCPUs (AMD EPYC), summing to 2.7 min.", "r²SCAN single point, 5 runs: from 11 s (16 atoms, 98 k-points, spin-polarised, light settings) to 13 s (16 atoms, 96 k-points, spin-polarised, light settings) on 16 vCPUs (AMD EPYC), summing to 61 s.", "r²SCAN relaxation (8 atoms, 252 k-points, 7 steps): 16 s on 16 vCPUs (AMD EPYC).", "r²SCAN single point with band energies (8 atoms, 270 k-points, bands at 402 k-points): 14 s on 16 vCPUs (AMD EPYC).", "Together these used 36 vCPU-minutes."]}}